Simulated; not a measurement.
{"formula": "ScFe10Si2", "space_group": "Immm", "property": "magnetocrystalline anisotropy and orbital moments", "method": {"name": "r²SCAN with spin–orbit coupling, in the projected form, by second variation, summed by tetrahedra, without the spins' canting", "program": "dft", "known_error": "On 20 ferromagnetic metals in our tests, given their measured structures and orders, it had the measured easy direction for 16 and the anisotropy constant within a factor of two for 10, but another order can reverse its sign. r²SCAN has no unique form for spins that can tilt. On 60 random magnets with small cells, in the DFT code but with smearing, older PAW data and coarser k-meshes, the spin–orbit part in its multicollinear form, which we trust less, differed from the projected form's by a median of 21%, and had the other sign for 6."}, "notes": ["The anisotropy field is 2K/M, the magnetic hardness is √(K/μ₀M²), and the bound on the energy product is for a coercivity as large as that field.", "The anisotropy is for 0 K, and includes the dipolar energy. We haven't tested the orbital moments against measurements.", "An element's sites are numbered as they come in the structure.", "The remaining notes are on the crystal's structure and ground state.", "r²SCAN puts the magnetic metals Cr, Fe and Co too low in energy beside many of their compounds, so one that has been made can seem unstable, most of all where that element is among its competing phases.", "r²SCAN can give a metal moments that are too large, or that the real one lacks, and can choose the wrong order."], "structure": {"cell": {"a": 4.756, "b": 8.227, "c": 8.303}, "sites": [["Sc", "2a", 0, 0, 0], ["Fe", "4g", 0, 0.3523, 0], ["Fe", "4h", 0, 0.2964, 0.5], ["Fe", "4i", 0, 0, 0.3581], ["Fe", "8k", 0.25, 0.25, 0.25], ["Si", "4j", 0.5, 0, 0.2291]], "relaxed_in": "r²SCAN", "starting_structure": "a calculated one from the Materials Project"}, "values": {"anisotropy_constant_MJ_per_m3": 0.057, "anisotropy_energy_meV_per_magnetic_atom": 0.0058, "easy_axis": "b", "hard_axis": "c", "direction_is_clear_of_the_k_point_error": true, "anisotropy_field_T": 0.085, "magnetic_hardness_parameter": 0.16, "bound_on_the_energy_product_kJ_per_m3": 108, "spin_magnetisation_T": 1.69, "orbital_moments_μB": {"spins along b": {"Sc": -0.007, "Fe1": 0.051, "Fe2": 0.055, "Fe3": 0.049, "Fe4": 0.044, "Si": -0.001}, "spins along a": {"Sc": -0.008, "Fe1": 0.053, "Fe2": 0.05, "Fe3": 0.052, "Fe4": 0.04, "Si": -0.002}}}, "ground_state": {"method": "r²SCAN", "program": "dft", "energy_above_hull_meV_per_atom": 31, "magnetic_order": "ferromagnetic"}, "notes_on_the_results": {"notes": ["Spin–orbit coupling is added to the collinear state by second variation. In r²SCAN the spin moments within atomic spheres are Sc −0.49, Fe1 2.79, Fe2 2.64, Fe3 2.82, Fe4 2.33, Si −0.11 μB. The magnetic atoms are taken to be those of Fe1, Fe2, Fe3 and Fe4.", "The easiest direction is b. Spins along a cost 0.0058 meV per magnetic atom more, and along c, the hardest, 0.0146. The barrier between the first two is K = 0.057 MJ/m³, to within about 0.010 from the k-points and how they are summed.", "In meV per magnetic atom, the energy along a less that along b is made of +0.0294 from spin–orbit coupling in second variation with smearing, −0.0008 from removing the smearing and −0.0228 from the dipolar fields between the atoms (without a sample's shape). Half the change in each element's spin–orbit energy is Sc +0.0001, Fe +0.0274, Si +0.0003. That splits what two elements cause together equally between them, and would add up to the first part if second order were exact.", "Orbital moments are means over a site's atoms, projected on orthogonalised (Löwdin) atomic orbitals, in second variation, and positive where parallel to the atom's spin.", "The dipolar part is summed over the spin density of the run without spin–orbit coupling. It leaves out each atom's field on itself, taking an atom to be all the points that lie nearest to it. With touching spheres as the atoms, it would be −0.0227 meV per magnetic atom, in place of −0.0228.", "In its projected form, r²SCAN sees the spin density only along the direction that is being tested, so a tilt of the spins away from that direction has no exchange field. Symmetry lets the spins cant when they lie along some of these directions. The projected form leaves out the energy of that canting, which can exceed the whole anisotropy, and reverse its sign.", "The finest k-mesh has 3,000 points. The directions' energies are summed on it by tetrahedra, which have no smearing but converge more slowly with the k-mesh. The density, the spin and orbital moments and the elements' shares have a Gaussian smearing of 0.1 eV. The PAW data and the cutoff, of 561 eV, are the defaults of the DFT code."]}, "run_times": {"this_property": ["r²SCAN single point (13 atoms, 375 k-points, spin-polarised): 33 s on 8 vCPUs (Intel Xeon).", "NumPy and SciPy, dipolar sum over the spin density: 7 s on 8 vCPUs (Intel Xeon).", "r²SCAN single point with force-theorem magnetic anisotropy, continued from the converged state (13 atoms, 375 k-points, 3,000-point k-mesh for the non-self-consistent bands, spin-polarised): 5.2 min on 8 vCPUs (Intel Xeon).", "Together these used 47 vCPU-minutes."]}}